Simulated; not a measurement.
{"step": "Si3H8* → SiH3SiH2* + SiH3*", "covered_by": "Cl*, 12 in the cell, or 8.9 a nm²", "face": "Mo₃Si(110)", "about": "Part of a network of reactions for the thermal atomic layer deposition of Mo3Si on itself. The slab was cut from the crystal at rev-vdW-DF2's lattice (a = 4.891 Å), and is 6.7 Å thick, with its lowest 44% of atoms held and Si outermost. In rev-vdW-DF2 it had the lowest surface energy of 15 endings of 5 low-index faces that aren't polar, each in its smallest cell, at chemical potentials midway between those of the film's equilibria with its two neighbouring solids. In rev-vdW-DF2's tests of this slab with Cl, CO and an adatom, a finer k-mesh than the energies' moved an energy of adsorption by up to 0.008 eV (0.5%), a wider cell (where the site was the same) by 0.005 eV (0.3%), and more held layers by 0.05 eV (3.1%), where the percentages are of those energies' mean size.", "method": "Plane-wave PAW DFT in our DFT code. rev-vdW-DF2 made the structures and vibrations, from starts that learned potentials proposed, and r²SCAN+rVV10, optB88-vdW and RPBE are single points on those structures. optB88-vdW is close kin to rev-vdW-DF2, so their agreement shows little. RPBE has no dispersion, so it binds large fragments too weakly, to the slab and to each other. A star marks what is adsorbed. Energies are electronic, with no zero-point energy unless they say so. PET-MAD ran with D3 dispersion. The slab is Mo48Si24, with its lowest 32 atoms held, in a cell of 1.35 nm² by 27.5 Å, with a dipole correction. Its k-mesh is 2×2 shifted for structures and 3×3 shifted for energies, which are extrapolated from a Gaussian smearing of 0.2 eV. Each energy had a search for lower electronic states. rev-vdW-DF2's also tested for a magnet, and the other methods have spin only where it found one. In a bond or a structure the slab's atoms are marked (s) and the layer's (l), and z is from the slab's highest atom under the layer alone. Atoms count as bonded within 1.22 times the sum of their covalent radii plus 0.1 Å, and hollows of different stacking aren't told apart. Wavenumbers are with the slab held still, so by the reduced mass the stretch of a bond to one of its atoms is too low, by up to about half where that atom is much the lighter. The layer is held still too, so the stretch of a heavy atom's bond to one of its light atoms can be several times too low. The layer's copies are spectators, and whatever the equation names is added to them. Every structure has that same count, which stay whole on the slab but are arranged anew, and its energy is taken against the layer alone, as its own search arranged it, which needn't be the lowest way. What is added can squeeze the spectators into the rest of a small cell, which can cost more than on a wide face at this coverage. Only a metal atom that is added, bare or in a complex, may bond to spectators, and not if one of its ligands is their like. Any other bond to one counts as another species, and so as another step. Whether such a layer would form, or last at a process's temperature, isn't tested here. Each reactant and product is at its lowest found, in a cell of its own with the whole layer. But Si3H8* was sought by landing the free molecule, so a lower form may lie behind a barrier. A path may pass through such a form, and the values still count from the given one.", "the_layer_alone_in_rev-vdW-DF2": {"copies_by_their_bonds": {"Cl to 1 Mo": 4, "Cl to 1 Si": 4, "Cl to 1 Mo and 1 Si": 4}}, "search": "The learned potential PET-MAD began 36 scans and 80 guesses with the bonds half made, tried tops in 144 further arrangements of the spectators, and refined the lowest. DFT tried 2 of its lowest paths, and a lower one may exist. Moves between sites, of the spectators too, are taken to be faster than the step.", "known_errors": ["Against 15 barriers of small molecules on Ru, Rh, Ir and NiAl, derived from measurements (three are those of functionals that match molecular beams, one of them RPBE), the mean absolute error was 0.41 eV (46% of the mean size) in rev-vdW-DF2, 0.50 (55%) in r²SCAN+rVV10, 0.35 (39%) in optB88-vdW and 0.16 (18%) in RPBE. On average rev-vdW-DF2 put the 7 from the gas 0.56 eV (77%) too low, the 5 splittings on the surface 0.29 eV (31%) too low and the 3 recombinations 0.28 eV (22%) too high. In rev-vdW-DF2, 29 differences between them of over 0.2 eV (0.87 on average) were 58% off, and 86% had the right sign. So rev-vdW-DF2 missed our pass mark (0.2 eV and 25%, with differences under 50% off and 85% right in sign). RPBE met it. Trends between faces are barely tested. No measured case had a halogen, a precursor or a large ligand, or was on Mo or a silicide.", "That check is of clean faces. Among spectators only two values were checked, water's binding among O on Ru and CO's barrier to burning among O on Rh (with 0.44 of a layer, against the measured 0.5), and the mean absolute error was 0.18 eV (20% of the mean size) in rev-vdW-DF2, 0.33 (37%) in r²SCAN+rVV10, 0.18 (21%) in optB88-vdW and 0.27 (30%) in RPBE. These are too few for a pass.", "A lower arrangement may exist. A fragment that is no step's reactant has seldom had such a start.", "Of 161 random states and tops on covered faces, a search twice as long from another seed found one lower by over 0.1 eV for 29 (18%), by 1.12 eV at most, and only a higher one for 25. It found one for 1 of the 2 that had none.", "In 14 random cases with no spin in the narrower cells, VASP's r²SCAN+rVV10 gave the saddles' heights over their two ends within 0.008 eV of this program's on average (1.0% of their mean size), and 0.04 eV at worst."], "outcome": "The top is a saddle that was converged on DFT's forces, with a negative curvature along its mode. DFT relaxations from its two sides gave the structures before and after it. Those could stop at 0.05 eV/Å, so either may be a shelf and no true minimum. It's the highest point of a path of several stages, not all of which DFT followed. The reactants are still whole on both sides of this saddle, so it only changes how they're bound. ", "top_above_the_reactants_eV": {"covered": {"rev-vdW-DF2": 2.2, "r²SCAN+rVV10": 2.42, "optB88-vdW": 2.69, "RPBE": 3.97, "range": "1.77 eV, 63% of their mean size (0.49 eV without RPBE)"}, "clean": {"rev-vdW-DF2": 0.46, "r²SCAN+rVV10": 0.47, "optB88-vdW": 0.43, "RPBE": 0.39}}, "top_above_the_free_molecule_eV": {"covered": {"rev-vdW-DF2": 1.82, "r²SCAN+rVV10": 1.97, "optB88-vdW": 2.2, "RPBE": 4.14, "range": "2.32 eV, 92% of their mean size (0.38 eV without RPBE)", "signs": "agree"}, "clean": {"rev-vdW-DF2": -1.7, "r²SCAN+rVV10": -1.78, "optB88-vdW": -1.52, "RPBE": -0.56}}, "top_above_the_products_eV": {"covered": {"rev-vdW-DF2": 0.72, "r²SCAN+rVV10": 0.9, "optB88-vdW": 0.97, "RPBE": 0.85, "range": "0.25 eV, 29% of their mean size (0.25 eV without RPBE)"}, "clean": {"rev-vdW-DF2": 1.57, "r²SCAN+rVV10": 1.79, "optB88-vdW": 1.32, "RPBE": 1.4}}, "reaction_energy_eV": {"covered": {"rev-vdW-DF2": 1.47, "r²SCAN+rVV10": 1.53, "optB88-vdW": 1.72, "RPBE": 3.11, "range": "1.64 eV, 84% of their mean size (0.25 eV without RPBE)", "signs": "agree"}, "clean": {"rev-vdW-DF2": -1.11, "r²SCAN+rVV10": -1.31, "optB88-vdW": -0.89, "RPBE": -1.0}}, "rise_of_the_top_from_the_clean_face_eV": {"rev-vdW-DF2": 3.51, "r²SCAN+rVV10": 3.75, "optB88-vdW": 3.72, "RPBE": 4.7, "range": "1.19 eV, 30% of their mean size (0.24 eV without RPBE)", "signs": "agree"}, "rates": {"about": "By transition-state theory, at kT/h over the highest in free energy of the top and the two sides, with no tunnelling, diffusion or count of equivalent paths. Where two fragments meet, a constant is per site, and is to be multiplied by both coverages. The adsorbate's atoms vibrate harmonically on a rigid slab, with imaginary modes and those under 50 cm⁻¹ raised to that, which understates the entropy of what is loosely bound. They leave out the layer's own vibrations and the entropy of its arrangements.", "°C": [200, 300, 400], "forward": {"rev-vdW-DF2_zero_point_change_to_the_top_eV": 0.0, "rev-vdW-DF2_prefactor_over_the_top_at_300_°C_per_s": "7.9e+09", "log10_rate_constant_per_s": {"rev-vdW-DF2": [-13.5, -9.5, -6.6], "r²SCAN+rVV10": [-15.9, -11.5, -8.3], "optB88-vdW": [-18.8, -13.8, -10.4], "RPBE": [-32.3, -25.0, -19.9], "range": [18.8, 15.5, 13.3], "range_without_RPBE": [5.3, 4.3, 3.8]}}, "backward": {"rev-vdW-DF2_zero_point_change_to_the_top_eV": -0.04, "rev-vdW-DF2_prefactor_over_the_top_at_300_°C_per_s": "9.0e+11", "log10_rate_constant_per_s": {"rev-vdW-DF2": [4.7, 5.9, 6.8], "r²SCAN+rVV10": [2.8, 4.4, 5.5], "optB88-vdW": [2.0, 3.7, 4.9], "RPBE": [3.3, 4.8, 5.8], "range": [2.7, 2.2, 1.9], "range_without_RPBE": [2.7, 2.2, 1.9]}}, "from_the_gas": {"about": "Of an ideal gas that is trapped at every collision, and then either leaves or takes this step, on 15 sites a nm². It assumes a free way to where the path begins, which may be a ready hole in the layer, so the real chance may be orders of magnitude lower.", "collisions_per_site_and_s_at_10_Pa": [8400.0, 7600.0, 7000.0], "log10_chance_per_collision_if_the_way_in_is_free": {"rev-vdW-DF2": [-26.4, -22.9, -20.4], "r²SCAN+rVV10": [-28.0, -24.2, -21.5], "optB88-vdW": [-30.5, -26.3, -23.3], "RPBE": [-51.2, -43.3, -37.8], "range": [24.8, 20.4, 17.4], "range_without_RPBE": [4.1, 3.4, 2.9]}}}, "in_rev-vdW-DF2": {"apart": {"Si3H8*": "it lies clear of the slab", "SiH3SiH2*": "Si to 1 Si", "SiH3*": "Si to 1 Si"}, "along_the_path": {"before": {"eV_against_the_top_on_the_structures_mesh": -0.33, "parting_Si5–Si8_Å": 2.38, "bonded": "Si to 2 Mo and 2 Si; H to 1 Mo (×2)"}, "top": {"eV_against_the_top_on_the_structures_mesh": 0.0, "parting_Si5–Si8_Å": 2.69, "bonded": "Si to 2 Mo and 2 Si; H to 1 Mo (×2); Si to 1 Si"}, "after": {"eV_against_the_top_on_the_structures_mesh": -0.07, "parting_Si5–Si8_Å": 3.08, "bonded": "Si to 2 Mo and 1 Si; H to 1 Mo (×2); Si to 1 Si"}}, "at_the_top": {"bonds_to_the_slab_Å": {"Si5–Si(s)": [2.48, 2.62], "Si5–Mo(s)": [2.56, 2.57], "H6–Mo(s)": [1.81], "H7–Mo(s)": [1.8], "Si8–Si(s)": [2.62]}, "own_bonds_Å": {"Si1–H2": 1.49, "Si1–H3": 1.49, "Si1–H4": 1.49, "Si1–Si5": 2.37, "Si5–H6": 1.7, "Si5–H7": 1.74, "Si5–Si8": 2.69, "Si8–H9": 1.5, "Si8–H10": 1.48, "Si8–H11": 1.49}, "bader_charge_e": 0.06, "bader_charges_e": {"Si1": 2.24, "Si5": 0.52, "Si8": 1.93}, "work_function_eV": {"the_layer_alone": 5.84, "with_it": 5.36}, "wavenumbers_cm-1": "80i 83 86 140 148 187 207 220 233 350 388 456 504 513 519 637 652 798 820 885 894 910 933 956 1141 1528 1561 2089 2139 2151 2177 2196 2205", "to_the_nearest_spectators_Å": ["H10–Cl(l) 2.39", "H6–Cl(l) 2.79", "H7–Cl(l) 2.81"], "structure_Å": "Si1 0.00 0.00 3.34; H2 -0.99 0.97 3.90; H3 1.30 0.69 3.09; H4 0.14 -1.20 4.20; Si5 -0.95 -0.63 1.26; H6 -0.31 -2.18 1.03; H7 -1.91 0.80 1.02; Si8 -3.04 -1.69 2.57; H9 -2.05 -2.79 2.87; H10 -4.41 -2.25 2.69; H11 -2.82 -0.64 3.61; Mo(s) -0.63 -2.18 -0.75; Mo(s) -1.58 0.82 -0.75; Si(s) -3.12 -1.34 -0.02; Si(s) 0.93 -0.02 -0.24; Cl(l) -6.70 -2.47 2.05; Cl(l) 0.65 -4.60 2.04; Cl(l) -2.84 3.25 2.04"}}, "notes": ["Si3H8* is bound differently on the clean face (Si to 1 Mo; H to 1 Mo (×3); Si to 2 Mo and 2 Si), so the two faces' values are of unlike states.", "In RPBE the reactant lies above the free molecule at this structure, so barriers and rates from that state mean little there."], "doubts": ["Some of these results are doubtful; see the notes after them."], "notes_on_the_results": {"doubts": ["On PET-MAD 9 of 48 starts of Si3H8* on the clean face broke up, so it may split as it lands. Its state is only the lowest that stayed whole."]}, "run_times": ["a search for a fragment's layers with the learned potential PET-MAD (92 atoms): 3,029 s on 16 vCPUs (AMD EPYC).", "anneals by molecular dynamics, and relaxations with a learned potential, and not DFT (84 atoms): 100 s on one shared H100.", "relaxations with a learned potential, and not DFT (84 atoms): 2 s on one shared H100.", "rev-vdW-DF2 relaxation of a slab in our DFT code, 5 runs (84 atoms): 75 to 175 s each on 16 vCPUs (AMD EPYC).", "rev-vdW-DF2 single point on a slab in our DFT code, with a search for lower electronic states, 4 runs (84 to 95 atoms): 27 to 433 s each on 16 vCPUs (AMD EPYC, Intel Xeon).", "a search for a fragment's poses with the learned potential PET-MAD (83 atoms): 602 s on 16 vCPUs (AMD EPYC).", "a search for a step's saddles with the learned potential PET-MAD, 2 runs (83 to 95 atoms): 1,119 to 3,937 s each on 16 vCPUs (AMD EPYC, Intel Xeon).", "a search for a fragment's poses among spectators with the learned potential PET-MAD (95 atoms): 1,386 s on 16 vCPUs (Intel Xeon).", "rev-vdW-DF2 search for a saddle and its ends in our DFT code, with the learned potential PET-MAD choosing the steps (95 atoms): 829 s on 16 vCPUs (AMD EPYC).", "r²SCAN+rVV10 single point on a slab in our DFT code, with a search for lower electronic states, 2 runs (84 to 95 atoms): 223 to 254 s each on 16 vCPUs (AMD EPYC, Intel Xeon).", "optB88-vdW single point on a slab in our DFT code, with a search for lower electronic states, 2 runs (84 to 95 atoms): 58 to 130 s each on 16 vCPUs (AMD EPYC, Intel Xeon).", "RPBE single point on a slab in our DFT code, with a search for lower electronic states, 2 runs (84 to 95 atoms): 50 to 148 s each on 16 vCPUs (AMD EPYC, Intel Xeon).", "rev-vdW-DF2 force constants of an adsorbate by finite differences in our DFT code, 2 runs (95 atoms): 465 to 580 s each on 16 vCPUs (AMD EPYC)."]}